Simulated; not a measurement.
{"formula": "Ca2AgSi2", "space_group": "C2/m", "property": "electric field gradients and quadrupole couplings", "method": {"name": "r²SCAN", "program": "dft", "known_error": "In our tests on 74 crystals, 83 quadrupole couplings of various elements lay typically 10% from the measured ones, and within 25% four times in five, though small ones can be far off."}, "notes": ["The gradients are for atoms at rest. Vzz is the tensor's principal value of largest size. A coupling is the size of eQVzz/h, for the isotope's tabulated quadrupole moment Q (Stone, IAEA, INDC(NDS)-0833, 2021). A site's number counts its element's sites in the structure's order."], "caution": "Some of these results are doubtful; see the notes after them.", "structure": {"cell": {"a": 10.705, "b": 4.433, "c": 10.592, "beta": 118.67}, "sites": [["Ca", "4i", 0.0162, 0, 0.3279], ["Ca", "4i", 0.1898, 0, 0.106], ["Ag", "4i", 0.2692, 0, 0.6495], ["Si", "4i", 0.3744, 0, 0.4398], ["Si", "4i", 0.4862, 0, 0.1067]], "relaxed_in": "r²SCAN", "starting_structure": "a calculated one from the Alexandria database"}, "values": {"sites": {"Ca1": {"Vzz_1e21_V_per_m2": 1.39, "asymmetry": 0.06, "Vzz_axis": "at 70° to its shortest bond (to Si)", "isotope": "43Ca", "quadrupole_coupling_size_MHz": 1.37, "highest_NQR_line_MHz": 0.293}, "Ca2": {"Vzz_1e21_V_per_m2": 0.94, "asymmetry": 0.88, "Vzz_axis": "along b", "isotope": "43Ca", "quadrupole_coupling_size_MHz": 0.932, "highest_NQR_line_MHz": 0.183}, "Ag": {"Vzz_1e21_V_per_m2": 8.78, "asymmetry": 0.33}, "Si1": {"Vzz_1e21_V_per_m2": 2.1, "asymmetry": 0.09}, "Si2": {"Vzz_1e21_V_per_m2": 1.57, "asymmetry": 0.2}}}, "ground_state": {"method": "r²SCAN", "program": "dft", "energy_above_hull_meV_per_atom": 12, "magnetic_order": "none"}, "notes_on_the_results": {"notes": ["At Ag, Si1 and Si2, a coarser mesh of k-points may change the gradient by up to a quarter, or by 0.04 × 10²¹ V/m² where it is small.", "Where the asymmetry is near 1, Vzz's sign and axis say little."]}, "run_times": {"this_property": ["r²SCAN single point with electric field gradients, 2 runs (10 atoms): 15 s (960 k-points) and 38 s (2,304 k-points) on 16 vCPUs (AMD EPYC)."]}}